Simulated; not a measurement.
{"formula": "TlSmSe2", "space_group": "R-3m", "property": "band gap under pressure", "method": {"name": "r²SCAN+rVV10, from cells of slightly less and more volume with the shape and atoms relaxed, at 0 K", "program": "our DFT code", "known_error": "In our tests of r²SCAN on nine mostly stiff crystals without moments, the gap's dE/d ln V was on average 1.0 eV from the measured one and its dE/dP 7 meV per GPa, though a soft crystal's error per GPa can be many times that; none of those tests used our PAW files with 4f in the core."}, "notes": ["With 4f held in the core, the band edges are those of the other electrons, and the real crystal may have a 4f level between them.", "The slopes leave out spin–orbit coupling, which can change them.", "The remaining notes are on the crystal's structure and ground state.", "Sm is calculated as trivalent, with its 4f electrons held in the core, so their moment and levels are left out. Its PAW file is pslibrary's, regenerated with an added f projector that was set by agreement with VASP.", "Sm's empty 4f level may really lie below the conduction band, and narrow the gap.", "The gap in r²SCAN+rVV10 is typically 20 to 30% too narrow, by our tests.", "The ground state's values with spin–orbit coupling are our DFT code's without it, plus the changes that VASP finds in r²SCAN, since our DFT code can't add it with our PAW files that hold 4f electrons in the core."], "caution": "Some of these results are doubtful; see the notes after them.", "structure": {"cell": {"a": 4.217, "c": 23.036}, "sites": [["Tl", "3a", 0, 0, 0], ["Sm", "3b", 0, 0, 0.5], ["Se", "6c", 0, 0, 0.2369]], "relaxed_in": "r²SCAN+rVV10", "starting_structure": "a calculated one from the Materials Project"}, "values": {"gap_slope_with_pressure_meV_per_GPa": -116, "gap_slope_with_log_volume_eV": 5.17, "least_direct_gap_slope_with_log_volume_eV": null, "hydrostatic_bulk_modulus_GPa": 44.4}, "ground_state": {"method": "r²SCAN+rVV10", "program": "our DFT code", "energy_above_hull_meV_per_atom": 0, "band_gap_eV": 1.35, "band_gap_with_spin_orbit_eV": 1.31, "magnetic_order_without_4f_moments": "none"}, "notes_on_the_results": {"notes": ["With 2% less and more volume (steps of 0.02 in ln V), and the shape and atoms relaxed, the pressure changes by +0.93 and −0.85 GPa, which is a bulk modulus of 44.4 GPa. Each 1% of volume changes a by 0.33% and c by 0.33%.", "The r²SCAN+rVV10 gap changes by −105 meV when squeezed and by +101 meV when stretched, so dE/d ln V is 5.17 eV and dE/dP is −116.4 meV per GPa.", "The least direct gap changes by −68 meV when squeezed and by +36 meV when stretched. Those make no single slope. The squeezed side alone gives a dE/d ln V of 3.39 eV and the stretched side 1.80, and neither counts as a result."]}, "run_times": {"this_property": ["Our DFT code, r²SCAN+rVV10 relaxation in a fixed cell, 5 runs (4 atoms, 392 k-points): from 12 s (1 step) to 19 s (3 steps) on 4 vCPUs (AMD EPYC), summing to 79 s.", "Our DFT code, r²SCAN+rVV10 single point with band energies, 3 runs (4 atoms, bands at 39 k-points): from 6 s (100 k-points) to 9 s (81 k-points) on 4 vCPUs (AMD EPYC), summing to 23 s.", "Together these used 6.8 vCPU-minutes."]}}